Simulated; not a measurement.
{"formula": "Ti5ZnBi2", "space_group": "I4/mcm", "property": "magnetic moments under pressure", "method": {"name": "r²SCAN, from cells of slightly less and more volume with the shape and atoms relaxed, at 0 K", "program": "dft", "known_error": "In our tests of r²SCAN on three strongly magnetic metals, the net moment's fall with pressure was within 12% of the measured one in two of them, but three times too small in YFe₂, and in 29 crystals whose d ln m/d ln V was 1 or more, another meta-GGA found no magnetic order in half, and typically differed by a factor of two in the rest."}, "notes": ["The values leave out spin–orbit coupling."], "caution": "The crystal's structure or ground state is in some doubt; see the notes after the results.", "values": {"log_moment_slope_with_log_volume": 6.24, "hydrostatic_bulk_modulus_GPa": 101}, "structure": {"cell": {"a": 10.652, "c": 5.24}, "sites": [["Ti", "4b", 0, 0.5, 0.25], ["Ti", "16k", 0.0734, 0.2127, 0], ["Zn", "4a", 0, 0, 0.25], ["Bi", "8h", 0.1643, 0.6643, 0]], "relaxed_in": "r²SCAN", "starting_structure": "a guess, made by putting other elements into another crystal's structure, and relaxing or resizing it with learned potentials"}, "ground_state": {"method": "r²SCAN", "program": "dft", "energy_above_hull_meV_per_atom": 12, "magnetic_order": "antiferromagnetic"}, "notes_on_the_results": {"notes": ["With 2% less and more volume (steps of 0.02 in ln V), and the shape and atoms relaxed, in the same magnetic order, the pressure changes by +2.12 and −1.92 GPa, which is a bulk modulus of 101 GPa. Each 1% of volume changes a by 0.31% and c by 0.38%.", "The integral of the spin density's size, which is 0.38 μB per atom, changes by −12.60% when squeezed and by +12.38% when stretched, so d ln m/d ln V is 6.24.", "The remaining notes are on the crystal's structure and ground state.", "Only some starts reach its moments, and DFT often gives such a metal moments that the real one lacks, so this one's may not be real."]}, "run_times": {"this_property": ["r²SCAN relaxation in a fixed cell, 5 runs (32 atoms, 160 k-points, spin-polarised): from 49 s (2 steps) to 3.0 min (3 steps) on 16 vCPUs, summing to 9.0 min."]}}